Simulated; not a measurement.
{"formula": "RbPoS3", "space_group": "P-1", "property": "relaxed structure and formation energy", "method": {"name": "r²SCAN+rVV10", "program": "our DFT code", "known_error": "On compounds with a large volume per atom in our tests, it missed measured formation enthalpies by 0.06 eV per atom and volumes by 1.7% on average."}, "notes": ["The values with spin–orbit coupling rest on a further run, with no atom moved. All the others leave it out. In our tests on six compounds, our DFT code and VASP differed by 0.01 eV per atom on average in the coupling's effect on the formation energy.", "The hull is built from a list of measured and predicted phases of these elements, in the same method. Most of those were relaxed by a learned potential and then loosely by DFT, which in a few left the potential's cell as it was.", "Without spin–orbit coupling, which lowers free atoms of Tl, Pb, Bi and Po, the cohesive energy is too high.", "The density takes Po's mass number as 209.", "A label such as S1 counts that element's sites, in the structure's order.", "Our list of phases has no other structure of this formula, so none was compared.", "Nearly all the compounds of Po from which the hull is built are copies of like elements' compounds, so a missing competing phase is likelier than usual.", "Polonium has no stable isotope, so this crystal is radioactive.", "Its two gaps alone don't show whether spin–orbit coupling has inverted the bands.", "Without spin–orbit coupling, the gap in r²SCAN+rVV10 of a compound of Pb, Bi or Po can be far wider than the real one, as it is in PbTe and Bi₂Te₃.", "With spin–orbit coupling a gap in r²SCAN+rVV10 is usually too narrow, unless the bands are inverted, so it needn't be nearer the real one than the gap without."], "structure": {"cell": {"a": 6.201, "b": 6.845, "c": 8.633, "alpha": 90.58, "beta": 113.43, "gamma": 116.24}, "sites": [["Rb", "2i", 0.1749, 0.5287, 0.3593], ["Po", "2i", 0.3535, 0.1916, 0.8892], ["S", "2i", 0.1806, 0.9941, 0.5519], ["S", "2i", 0.2218, 0.8074, 0.0453], ["S", "2i", 0.4636, 0.5695, 0.793]], "relaxed_in": "r²SCAN+rVV10", "before_relaxation": {"source": "a guess, made by putting other elements into another crystal's structure, with its cell estimated from like compounds, by learned potentials and a fit to DFT's volumes", "space_group": "P-1", "cell": {"a": 6.845, "b": 6.872, "c": 8.321, "alpha": 91.16, "beta": 113.9, "gamma": 111.13}, "sites": [["Rb", "2i", 0.1322, 0.4771, 0.3292], ["Po", "2i", 0.3714, 0.2034, 0.8853], ["S", "2i", 0.161, 0.9892, 0.536], ["S", "2i", 0.2718, 0.8387, 0.0718], ["S", "2i", 0.4469, 0.5586, 0.7779]]}}, "values": {"formation_energy_eV_per_atom": -0.55, "energy_above_hull_meV_per_atom": 0, "cohesive_energy_eV_per_atom": 3.05, "band_gap_eV": 0.97, "gap_is_direct": false, "least_direct_gap_eV": 1.03, "density_g_per_cm3": 4.42, "volume_Å3_per_atom": 29.38, "magnetic_order": "none", "formation_energy_with_spin_orbit_eV_per_atom": -0.475, "band_gap_with_spin_orbit_eV": 0.81, "least_direct_gap_with_spin_orbit_eV": 0.88, "dimensions_of_bonding": 3, "is_polar": false, "nearest_neighbours_Å": {"S–S": 2.1, "Po–S": 2.46, "Rb–S": 3.3}, "neighbours": {"Rb": "8 S at 3.30 to 3.63 Å [1 more S at 4.04 Å]", "Po": "5 S at 2.46 to 2.91 Å [PoS₅ square pyramid]", "S1": "1 S at 2.10 Å, 1 Po at 2.76 Å (S–S–Po 96°) and 3 Rb (2 at 3.56 and 1 at 3.63 Å)", "S2": "2 Po at 2.46 and 2.91 Å (94° apart) and 2 Rb at 3.36 and 3.40 Å", "S3": "2 Po at 2.60 and 2.70 Å (94° apart) and 3 Rb (1 at 3.30, 1 at 3.37 and 1 at 3.39 Å)"}, "shortest_distances_of_other_pairs_Å": {"Rb–Rb": 3.77, "Po–Po": 3.88}, "lowest_mixture_of_other_formulas": [{"formula": "Rb2PoS4", "space_group": "C2/m", "share_of_atoms": 0.7, "formation_energy_eV_per_atom": -0.777, "structure_is_by_analogy": true}, {"formula": "S", "share_of_atoms": 0.2}, {"formula": "Po", "space_group": "P3_221", "share_of_atoms": 0.1, "formation_energy_eV_per_atom": -0.024, "lies_below_the_elements_reference": true, "structure_is_by_analogy": true}], "energy_above_that_mixture_meV_per_atom": -3}, "notes_on_the_results": {"notes": ["DFT reaches this structure both by itself and after a learned potential has taken the relaxation's first steps. No distortion of lower symmetry was looked for, except any that an order of spins or orbitals brings, so the crystal may be unstable against one.", "Through its 5 S, Po shares edges with 2 Po. That count leaves out Rb.", "The formation energy is relative to bcc Rb, simple cubic Po and orthorhombic S₈.", "No moments survive from a start with parallel spins.", "The band gap is indirect, from the zone-boundary point k = (0, 0, 0.5) to the zone-boundary point k = (−0.5, 0.5, 0.5). The least direct gap lies at the zone-boundary point k = (−0.5, 0.5, 0.5). Here k is in the reciprocal axes of the conventional cell."]}, "run_times": {"relaxation_and_ground_state": ["The learned potential PET-MAD, first guess at the structure, which DFT may not use (10 atoms): 19 s on 4 vCPUs (Intel Xeon).", "Our DFT code, r²SCAN+rVV10 single point, 3 runs (10 atoms): from 16 s (36 k-points, spin-polarised) to 21 s (32 k-points, spin-polarised) on 16 vCPUs, summing to 55 s.", "Our DFT code, r²SCAN+rVV10 single point (10 atoms, 48 k-points): 17 s on 4 vCPUs (AMD EPYC).", "Our DFT code, r²SCAN+rVV10 relaxation, 6 runs (10 atoms): from 13 s (24 k-points, 2 steps) to 2.0 min (48 k-points, 17 steps) on 16 vCPUs (Intel Xeon), summing to 5.5 min.", "Our DFT code, r²SCAN+rVV10 single point with band energies, 3 runs (10 atoms, 80 k-points): from 15 s (bands at 30 k-points) to 28 s (bands at 250 k-points) on 16 vCPUs (Intel Xeon), summing to 63 s.", "Our DFT code, r²SCAN+rVV10+SOC single point with band energies, 2 runs (10 atoms, 48 k-points): 45 s (bands at 14 k-points) and 9.6 min (with a search for the band edges over many further k-points) on 16 vCPUs (Intel Xeon).", "Together these used 4.8 vCPU-hours."]}}